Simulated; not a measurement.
{"formula": "C14H20O3", "space_group": "P-1", "property": "refractive index and optical absorption", "method": {"name": "r²SCAN+rVV10 by independent particles, moved to HSE06's gap, without excitons, local fields, phonons or spin–orbit coupling", "program": "dft", "known_error": "In our tests on three crystals of molecules or rare-gas atoms the refractive index was 6 to 9% too high, partly because their relaxed cells are denser than the measured ones."}, "notes": ["The onsets rest on HSE06's gap, which is too narrow in such crystals, and leave out excitons, which lower a real edge and so take back much of that error, or reverse it. In our two tests, that gap lay 0.3 and 0.4 eV above the measured edge of absorption.", "Coordinates of k are in the reciprocal axes of the conventional cell.", "The remaining notes are on the crystal's structure and ground state.", "In a crystal of molecules, the gap in r²SCAN+rVV10 was typically 35 to 45% narrower than by G₀W₀ in our tests."], "values": {"refractive_index_at_long_wavelengths": 1.63, "electronic_permittivity": 2.66, "refractive_index_at_589_nm": 1.65, "refractive_index_at_589_nm_by_polarisation": {"at 35° from a": 1.62, "at 38° from c": 1.63, "at 49° from b": 1.69}, "birefringence_at_long_wavelengths": 0.063, "birefringence_at_589_nm": 0.07, "abbe_number": 59, "onset_of_direct_absorption_at_1_per_μm_eV": 5.81, "onset_above_band_gap_eV": 0.05, "onset_of_direct_absorption_at_10_per_μm_eV": 6.13, "direct_absorption_at_589_nm_per_μm": 0, "efficiency_of_an_ideal_solar_cell_0.5_μm_thick_by_direct_absorption_percent": 0.0}, "structure": {"cell": {"a": 5.422, "b": 10.399, "c": 10.442, "alpha": 88.69, "beta": 89.84, "gamma": 77.63}, "sites": [["C", "2i", 0.0098, 0.0972, 0.1663], ["C", "2i", 0.0319, 0.4158, 0.1662], ["C", "2i", 0.1418, 0.6185, 0.3642], ["C", "2i", 0.1474, 0.9228, 0.3414], ["C", "2i", 0.1728, 0.9935, 0.2148], ["C", "2i", 0.1884, 0.5937, 0.2211], ["C", "2i", 0.2334, 0.7145, 0.1474], ["C", "2i", 0.3118, 0.385, 0.1379], ["C", "2i", 0.3507, 0.6784, 0.4163], ["C", "2i", 0.3474, 0.7235, 0.5539], ["C", "2i", 0.3756, 0.8038, 0.3443], ["C", "2i", 0.4047, 0.9197, 0.1465], ["C", "2i", 0.4362, 0.7804, 0.2033], ["C", "2i", 0.4602, 0.1866, 0.4528], ["H", "2i", 0.011, 0.6232, 0.7398], ["H", "2i", 0.0349, 0.1062, 0.6525], ["H", "2i", 0.043, 0.3151, 0.6251], ["H", "2i", 0.0829, 0.6158, 0.907], ["H", "2i", 0.0392, 0.1373, 0.0721], ["H", "2i", 0.052, 0.7855, 0.1431], ["H", "2i", 0.1574, 0.8553, 0.7817], ["H", "2i", 0.1359, 0.5248, 0.4129], ["H", "2i", 0.1579, 0.9857, 0.4228], ["H", "2i", 0.1591, 0.7802, 0.5777], ["H", "2i", 0.2833, 0.6856, 0.0493], ["H", "2i", 0.2763, 0.235, 0.4129], ["H", "2i", 0.3444, 0.3944, 0.0348], ["H", "2i", 0.3821, 0.9255, 0.0425], ["H", "2i", 0.4119, 0.2885, 0.1742], ["H", "2i", 0.4008, 0.6433, 0.6243], ["H", "2i", 0.3764, 0.2819, 0.8094], ["H", "2i", 0.43, 0.0402, 0.8293], ["H", "2i", 0.4742, 0.9064, 0.5964], ["H", "2i", 0.531, 0.6087, 0.4002], ["O", "2i", 0.0219, 0.4441, 0.8362], ["O", "2i", 0.3995, 0.4848, 0.2056], ["O", "2i", 0.4211, 0.1594, 0.5873]], "relaxed_in": "r²SCAN+rVV10", "starting_structure": "a measured one from the Crystallography Open Database"}, "ground_state": {"method": "r²SCAN+rVV10", "program": "dft", "energy_above_hull_meV_per_atom": 173, "magnetic_order": "none"}, "notes_on_the_results": {"notes": ["Every transition is moved up by 1.12 eV, which makes the least direct gap 5.80 eV, as in HSE06. The band gap in HSE06 is 5.76 eV, and without phonons nothing is absorbed between the two.", "The transition across r²SCAN+rVV10's least direct gap, at the zone-boundary point k = (0.5, 0, −0.5), is forbidden or nearly so: its Kane energy 2|p|²/m is under 0.01 eV. The first transition at that point whose mean Kane energy is 1 eV or more lies 0.68 eV higher.", "Some polarisation reaches 1 per μm at 5.80 eV, and at 6.20 eV all of them do, a spread of 0.41 eV. The first polarisation lies at 45° from a and the last at 36° from b, 88° apart.", "Up to 13 eV, the mean ε₂, smoothed by 0.1 eV, has a peak of 0.99 at 6.6 eV.", "The remaining notes are on the crystal's structure and ground state.", "Its volume ends 8% smaller than in the measured structure from which it began. The calculation leaves out thermal and zero-point expansion."]}, "run_times": {"this_property": ["HSE06 single point with band energies (74 atoms, 12 k-points, bands at 4 k-points): 55 s on 32 vCPUs (Intel Xeon).", "r²SCAN+rVV10 single point with independent-particle optics (74 atoms, 40 k-points, 250 bands, k·p interpolation between the k-points): 62 s on 16 vCPUs (Intel Xeon).", "r²SCAN+rVV10 single point with independent-particle optics (74 atoms, 40 k-points, 1 k-point for the optics, 110 empty bands): 51 s on 16 vCPUs (Intel Xeon).", "Together these used 59 vCPU-minutes."]}}